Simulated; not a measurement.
{"formula": "Nb2VRu9", "space_group": "P4/mmm", "property": "optical response and colour of a metal", "method": {"name": "r²SCAN", "program": "dft", "known_error": "In our tests on 21 metals, its reflectance near 633 nm missed the measured one by 4 percentage points in the median, but by 19 to 28 in copper, TiN and AuAl₂, and in an earlier test by 38 in VN."}, "notes": ["The spectrum is that of independent particles, without local fields or spin–orbit coupling. The free electrons' damping isn't calculated, but taken as 0.1 eV. The transitions between bands are smeared by 0.1 eV, and their lifetimes, which would smooth peaks and dips, are left out.", "A reflectance is a flat surface's at normal incidence, and the colour is that of its mirror reflection in daylight. They and ε are means over polarisations. The film is free-standing and has that mean ε, and the sunlight is AM1.5G. The sphere is far smaller than the wavelength, and a value for a range is a mean over photon energy. The dip is the lowest clear local minimum from 390 to 750 nm, and its place is only rough.", "The lowest plasmon is taken as the first energy at which ε₁ rises through zero with an ε₂ under 2, or under 5 if that zero is sharp. The strongest peak of energy loss can lie far higher. Over 8 eV ε₁ often grazes zero, so the plasmon can be many eV wide, and another zero could have counted. Its energy hasn't been tested against measurement."], "structure": {"cell": {"a": 3.841, "c": 11.517}, "sites": [["Nb", "2g", 0, 0, 0.332], ["V", "1a", 0, 0, 0], ["Ru", "1c", 0.5, 0.5, 0], ["Ru", "2e", 0, 0.5, 0.5], ["Ru", "2h", 0.5, 0.5, 0.33], ["Ru", "4i", 0, 0.5, 0.158]], "relaxed_in": "r²SCAN", "starting_structure": "a calculated one from the Alexandria database"}, "values": {"unscreened_plasma_energy_of_free_electrons_eV": 6.96, "least_unscreened_plasma_energy_over_polarisations_eV": 6.04, "polarisation_of_plasmon_and_onset": "across c", "lowest_plasmon_eV": 10.3, "interband_onset_eV": null, "reflectance_percent": {"450 nm": 69, "550 nm": 66, "633 nm": 65, "650 nm": 66}, "permittivity_at_633_nm": {"ε1": -5.4, "ε2": 35}, "dip_in_reflectance": {"wavelength_nm": 600, "reflectance_percent": 64}, "interband_ε2": {"0.5 eV": 134, "0.75 eV": 68, "1 eV": 55, "1.25 eV": 40, "1.5 eV": 36, "2 eV": 35, "3 eV": 25, "5 eV": 11}, "plasmonic_quality_−ε1/ε2_at_633_nm": 0.15, "colour_CIELAB": {"L*": 85, "a*": 0, "b*": -3, "C*": 3}, "sunlight_absorbed_by_an_opaque_piece_percent": 27, "daylight_through_a_10_nm_film_percent": 10, "width_of_hyperbolic_range_eV": 0.0, "absorption_of_a_small_sphere_in_water_um2_per_um3": {"400 to 700 nm": 7.4, "700 to 1350 nm": 2.9}, "mean_interband_ε2_from_800_to_2500_nm": 60}, "ground_state": {"method": "r²SCAN", "program": "dft", "energy_above_hull_meV_per_atom": 81, "magnetic_order": "none"}, "notes_on_the_results": {"notes": ["The free electrons' plasma energy is 6.96 eV (7.4 across c and 6.0 along c). The plasmon is given for light polarised across c, where the crystal conducts best. With the transitions between bands, the lowest plasmon lies at 10.30 eV, where that polarisation's ε₁ rises through zero and ε₂, with the free electrons' part, is 1.1.", "For light polarised across c, the ε₂ of the transitions between bands is already over 1 at 0.3 eV, the lowest energy that is looked at, so no onset is given. A clear window, in which it stays under 1 just above the plasmon, is looked for only where the plasmon lies under 5 eV.", "The absorption of a small sphere of it in water has no strong, clear peak between 0.5 and 5 eV, but rises to 33 μm² per μm³ by 5 eV. The sphere's plasmon needs ε₁ near −3.5 and a small ε₂."]}, "run_times": {"this_property": ["r²SCAN single point with independent-particle optics (12 atoms, 384 k-points, 192-point k-mesh for the optics, 208 bands, k·p interpolation between the k-points): 3.0 min on 4 vCPUs (Intel Xeon)."]}}